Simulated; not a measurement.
{"molecule": "Zr(SiH3)(NMe2)3", "what": "How tris(dimethylamido)(silyl)zirconium ionises, takes up an electron and breaks into ions, in the gas", "formula": "C6H21N3SiZr", "ligands": {"SiH3": "silyl", "NMe2": "dimethylamido"}, "about": "Each species is calculated as one molecule in vacuum, in its lowest form found. Molecules are chosen to fill series, and some have never been made.", "series": ["The ions of M(SiH3)(NMe2)3, in the gas", "The ions of Zr(NMe2)3X, in the gas", "The ions of Zr(SiH3)X3, in the gas", "The ions of Zr(SiH3)₄₋ₙ(NMe2)ₙ, in the gas", "Ions by the loss of SiH3 from M(SiH3)(NMe2)3, in the gas", "Ions by the loss of X from Zr(NMe2)3X, in the gas", "Ions by the loss of SiH3 from Zr(SiH3)X3, in the gas", "Ions by the loss of NMe2 from M(SiH3)(NMe2)3, in the gas", "Ions by the loss of NMe2 from Zr(NMe2)3X, in the gas", "Ions by the loss of X from Zr(SiH3)X3, in the gas"], "method": {"program": "PySCF 2.15.1, with density fitting. Our own code converges most of its orbitals, by direct minimisation, moves the atoms, and does some of its sums in a faster order.", "structures": "Relaxed in ωB97X-D3(BJ) and def2-TZVP (def2-SVP on C and H past 12 atoms), with core potentials beyond Kr, and with diffuse s and p functions for an anion. Differences of its forces gave the harmonic vibrations. Hirshfeld's charges and spins rest on spherical, spin-restricted Hartree–Fock atoms in their ground configurations, with fractional fillings.", "search": "A neutral's shapes, conformers and spins were searched with the learned potential OrbMol-v2, and then with DFT. Each ion was relaxed in its likely spins, first in def2-SVP, from the neutral's structure, from forms that the potential proposed and, with up to 8 atoms, from stretched and bent ones. NMe2⁺ also started with a hydrogen moved on to the radical's N, O or S. An ion is given in the lowest form that any start reached, even if its bonds changed. Other isomers weren't searched for, and may lie lower.", "energies": "Differences of single points on those structures, with all electrons and scalar relativity (X2C), in x2c-TZVPPall with diffuse s, p and d functions (on H, x2c-TZVPall with a diffuse s). Each electronic state is the lowest found in ωB97X-D3(BJ), and the other methods start from it. Open shells are unrestricted, and so is a singlet where that was found to lower it. The main method is ωB97M-V, whose VV10 term is added after convergence, and B2GP-PLYP is a double hybrid. Each species has the spin that is lowest in ωB97M-V, unless all three other functionals put another lower. PBE0, and r²SCAN more so, tend to spread a hole or an extra electron too widely, which makes such ions too stable. An anion counts only if it holds its electron, in ωB97M-V and at its own structure, since the energy of one that doesn't depends on the basis.", "shared_terms": "Every method's value includes the same spin–orbit shift, from two-component X2C with Boettger's screening, in a split-valence basis, with 30% exact and 70% non-collinear Slater exchange, whose spin part is scaled where a transition metal's spin would otherwise change. In tests that scaling itself lowered a state by up to 0.14 eV (2% of an ionisation energy), and which states had it isn't recorded. The shift can also miss much of a degenerate level's lowering, which matters most in small radicals of heavy metals. Adiabatic values and thresholds are for 0 K, with the same unscaled zero-point energies. Vertical ones have none. An affinity is positive where the anion lies below the neutral.", "neutrals_whose_search_was_refined_in_PBE0-D3(BJ)_in_dft": ["Zr(SiH3)(NMe2)3", "Zr(NMe2)3", "SiH3", "Zr(SiH3)(NMe2)2", "NMe2"]}, "checks_against_measurements": ["On 24 measured vertical ionisation energies of transition metals' compounds (d⁰ and d¹⁰ halides and oxides, metallocenes and two carbonyls), ωB97M-V is off by a mean of 0.22 eV (2.3%), which passes the limit of 5% that was set beforehand, as do its trends. It had no case like this one, so this counts as unchecked.", "On 23 measured adiabatic ionisation energies of transition metals' compounds (small oxides, carbonyls, Cp compounds and three monofluorides), ωB97M-V is off by a mean of 0.22 eV (2.9%), which passes the limit of 5% that was set beforehand, as do its trends. It had no case like this one, so this counts as unchecked.", "On 36 measured adiabatic electron affinities of transition metals' compounds (mostly oxides and carbonyls, with only two halides), ωB97M-V is off by a mean of 0.20 eV (9.8%), which passes the limit of 12% that was set beforehand, as do its trends. It had no case like this one, so this counts as unchecked.", "On 14 measured vertical detachment energies (two thirds of them of metal halides' closed-shell anions), ωB97M-V is off by a mean of 0.13 eV (2.7%), but that is too few to judge. It gave no value for 1 more. Its mean signed error is -2.0%, and its largest is 0.22 eV. Its differences between related molecules are 17% off, and 5 of the 5 that are clearly not zero have the right sign. The other methods' mean errors are PBE0-D3(BJ) 11.1% on 14, r²SCAN-D4 15.0% on 14, B2GP-PLYP-D3(BJ) 5.4% on 14, CCSD(T) 1.2% on 14.", "On 16 measured thresholds of dissociative ionisation (of halomethanes, three hydrides and three carbonyls), ωB97M-V is off by a mean of 0.25 eV (2.1%), which passes the limit of 3% that was set beforehand, as do its trends. It had no case like this one, so this counts as unchecked.", "Vertical affinities and the other thresholds have no check of their own."], "check_of_the_search": "120 of these molecules, of up to 25 atoms, were drawn at random and calculated again from other starts, with twice the search. Of 63 main-group ones, 59 kept their ionisation energies and adiabatic affinity within 0.05 eV (about 0.5% of an ionisation energy), and in 1 a value changed by over 0.2 eV or only one search found the ion. Of 57 with a transition metal, 54 kept their ionisation energies and adiabatic affinity within 0.05 eV (about 0.5% of an ionisation energy), and in none a value changed by over 0.2 eV or only one search found the ion.", "check_in_a_second_code": "Psi4 1.11 repeated ωB97M-V's single points for 56 small molecules drawn at random, from its own first guess and with no search for the electronic state. Of 99 adiabatic ionisation energies and affinities, 88 agree within 0.02 eV (about 0.2% of an ionisation energy, or 1% of an affinity), and 9 differ by over 0.1 eV. In 8 of those Psi4's total energies are the higher, as they would be if it stopped in a higher state. The median difference is 0.3 meV. ", "ionisation": {"vertical_ionisation_energy": {"eV": {"ωB97M-V": 8.01, "PBE0-D3(BJ)": 7.55, "r²SCAN-D4": 7.22, "B2GP-PLYP-D3(BJ)": 7.77}, "agreement": "They agree on its sign, and span 0.79 eV (10% of ωB97M-V's).", "of_which_eV": {"spin–orbit": 0.0}}, "adiabatic_ionisation_energy": {"eV": {"ωB97M-V": 7.29, "PBE0-D3(BJ)": 7.04, "r²SCAN-D4": 6.93, "B2GP-PLYP-D3(BJ)": 7.1}, "agreement": "They agree on its sign, and span 0.36 eV (5% of ωB97M-V's).", "of_which_eV": {"zero-point": 0.07, "spin–orbit": 0.0}}, "the_ion's_relaxation_from_the_neutral's_structure_in_ωB97M-V_eV": -0.8, "the_orbital_that_is_emptied_in_ωB97M-V": {"percent_on": {"Si 3p": 56, "Zr 4d": 13, "H 1s": 10, "Zr 5s": 5, "Si 3s": 5, "N 2p": 4, "beyond the free atoms' filled and partly filled shells": 5}, "rms_radius_Å": 1.8, "without_that_electron_it_is_a": "doublet"}}, "attachment": {"adiabatic_electron_affinity": {"eV": {"ωB97M-V": 0.18, "PBE0-D3(BJ)": 0.15, "r²SCAN-D4": 0.16, "B2GP-PLYP-D3(BJ)": -0.03}, "agreement": "They leave its sign open, as one is within 0.05 eV of zero, and span 0.21 eV (117% of ωB97M-V's).", "of_which_eV": {"zero-point": 0.15, "spin–orbit": 0.0}}, "anion's_vertical_detachment_energy": {"eV": {"ωB97M-V": 0.69, "PBE0-D3(BJ)": 0.65, "r²SCAN-D4": 0.62, "B2GP-PLYP-D3(BJ)": 0.48}, "agreement": "They agree on its sign, and span 0.21 eV (30% of ωB97M-V's).", "of_which_eV": {"spin–orbit": 0.0}}, "the_extra_electron's_orbital_in_the_relaxed_anion_in_ωB97M-V": {"percent_on": {"Zr 4d": 84, "H 1s": 6, "beyond the free atoms' filled and partly filled shells": 5}, "rms_radius_Å": 1.8, "without_that_electron_it_is_a": "singlet"}, "notes": ["At the neutral's structure, Zr(SiH3)(NMe2)3⁻ isn't bound in these calculations, so no vertical affinity is given.", "With its dipole of 4.1 D in ωB97M-V, the neutral may hold an electron very weakly at its own structure, farther out than these bases reach."]}, "breaking": {"a_threshold_is": "The least energy that an electron has to bring, for two parts at rest in their lowest forms. An ion can appear later than that, since no barrier or rate of breaking is calculated, and attachment happens only at the molecule's resonances, which aren't calculated either. A negative threshold means that the step gives out energy. To break a bond into neutrals or an ion pair, an electron usually has to excite the molecule first, which can take several eV more than the energy given. Only the breaks that are listed were calculated, and another, such as one within a ligand or the loss of H2 or HX, may need less.", "breaks": [{"parts": [{"species": "Zr(NMe2)3", "name": "tris(dimethylamido)zirconium", "spins": {"Zr(NMe2)3": "doublet", "Zr(NMe2)3⁺": "singlet", "Zr(NMe2)3⁻": "singlet"}, "in_ωB97M-V_eV": {"adiabatic ionisation energy": 5.17, "adiabatic electron affinity": 0.08}}, {"species": "SiH3", "name": "silyl radical", "spins": {"SiH3": "doublet", "SiH3⁺": "singlet", "SiH3⁻": "singlet"}, "in_ωB97M-V_eV": {"adiabatic ionisation energy": 7.97, "adiabatic electron affinity": 1.45}}], "thresholds": [{"bond dissociation energy at 0 K": "Zr(SiH3)(NMe2)3 → Zr(NMe2)3 + SiH3", "eV": {"ωB97M-V": 2.93, "PBE0-D3(BJ)": 2.82, "r²SCAN-D4": 2.69, "B2GP-PLYP-D3(BJ)": 2.95}, "agreement": "They agree on its sign, and span 0.26 eV (9% of ωB97M-V's).", "of_which_eV": {"zero-point": -0.09, "spin–orbit": 0.0}}, {"dissociative ionisation": "e⁻ + Zr(SiH3)(NMe2)3 → Zr(NMe2)3⁺ + SiH3 + 2 e⁻", "eV": {"ωB97M-V": 8.09, "PBE0-D3(BJ)": 7.97, "r²SCAN-D4": 7.84, "B2GP-PLYP-D3(BJ)": 8.02}, "agreement": "They agree on its sign, and span 0.25 eV (3% of ωB97M-V's).", "of_which_eV": {"zero-point": -0.02, "spin–orbit": 0.0}, "dissociation_energy_of_Zr(SiH3)(NMe2)3⁺_into_these_in_ωB97M-V_eV": 0.8}, {"dissociative ionisation": "e⁻ + Zr(SiH3)(NMe2)3 → Zr(NMe2)3 + SiH3⁺ + 2 e⁻", "eV": {"ωB97M-V": 10.9, "PBE0-D3(BJ)": 11.05, "r²SCAN-D4": 11.03, "B2GP-PLYP-D3(BJ)": 10.97}, "agreement": "They agree on its sign, and span 0.15 eV (1% of ωB97M-V's).", "of_which_eV": {"zero-point": -0.07, "spin–orbit": 0.0}, "dissociation_energy_of_Zr(SiH3)(NMe2)3⁺_into_these_in_ωB97M-V_eV": 3.61}, {"dissociative attachment": "e⁻ + Zr(SiH3)(NMe2)3 → Zr(NMe2)3⁻ + SiH3", "eV": {"ωB97M-V": 2.84, "PBE0-D3(BJ)": 2.75, "r²SCAN-D4": 2.63, "B2GP-PLYP-D3(BJ)": 2.74}, "agreement": "They agree on its sign, and span 0.21 eV (7% of ωB97M-V's).", "of_which_eV": {"zero-point": -0.18, "spin–orbit": 0.0}, "dissociation_energy_of_Zr(SiH3)(NMe2)3⁻_into_these_in_ωB97M-V_eV": 3.03}, {"dissociative attachment": "e⁻ + Zr(SiH3)(NMe2)3 → Zr(NMe2)3 + SiH3⁻", "eV": {"ωB97M-V": 1.48, "PBE0-D3(BJ)": 1.51, "r²SCAN-D4": 1.42, "B2GP-PLYP-D3(BJ)": 1.71}, "agreement": "They agree on its sign, and span 0.29 eV (20% of ωB97M-V's).", "of_which_eV": {"zero-point": -0.14, "spin–orbit": 0.0}, "dissociation_energy_of_Zr(SiH3)(NMe2)3⁻_into_these_in_ωB97M-V_eV": 1.66}, {"ion pair": "e⁻ + Zr(SiH3)(NMe2)3 → Zr(NMe2)3⁺ + SiH3⁻ + e⁻", "eV": {"ωB97M-V": 6.64, "PBE0-D3(BJ)": 6.65, "r²SCAN-D4": 6.57, "B2GP-PLYP-D3(BJ)": 6.77}, "agreement": "They agree on its sign, and span 0.20 eV (3% of ωB97M-V's).", "of_which_eV": {"zero-point": -0.07, "spin–orbit": 0.0}}]}, {"parts": [{"species": "Zr(SiH3)(NMe2)2", "name": "bis(dimethylamido)(silyl)zirconium", "spins": {"Zr(SiH3)(NMe2)2": "doublet", "Zr(SiH3)(NMe2)2⁺": "singlet", "Zr(SiH3)(NMe2)2⁻": "triplet"}, "in_ωB97M-V_eV": {"adiabatic ionisation energy": 5.79, "adiabatic electron affinity": 0.57}}, {"species": "NMe2", "name": "dimethylaminyl radical", "spins": {"NMe2": "doublet", "NMe2⁺": "singlet", "NMe2⁻": "singlet"}, "in_ωB97M-V_eV": {"adiabatic ionisation energy, to NMe2⁺ (rearranged)": 5.76, "adiabatic electron affinity": 0.47}, "notes": ["NMe2⁺ has 1 stretched or broken C–H bond (1.97 Å) and 1 new N–H contact at a bonding distance (1.02 Å).", "In the search's def2-SVP, the lowest form with the neutral's bonds is a triplet 3.2 eV higher, which may not be a minimum."]}], "thresholds": [{"bond dissociation energy at 0 K": "Zr(SiH3)(NMe2)3 → Zr(SiH3)(NMe2)2 + NMe2", "eV": {"ωB97M-V": 4.04, "PBE0-D3(BJ)": 3.88, "r²SCAN-D4": 3.78, "B2GP-PLYP-D3(BJ)": 4.17}, "agreement": "They agree on its sign, and span 0.39 eV (10% of ωB97M-V's).", "of_which_eV": {"zero-point": -0.15, "spin–orbit": 0.0}}, {"dissociative ionisation": "e⁻ + Zr(SiH3)(NMe2)3 → Zr(SiH3)(NMe2)2⁺ + NMe2 + 2 e⁻", "eV": {"ωB97M-V": 9.83, "PBE0-D3(BJ)": 9.63, "r²SCAN-D4": 9.56, "B2GP-PLYP-D3(BJ)": 9.85}, "agreement": "They agree on its sign, and span 0.29 eV (3% of ωB97M-V's).", "of_which_eV": {"zero-point": -0.1, "spin–orbit": 0.0}, "dissociation_energy_of_Zr(SiH3)(NMe2)3⁺_into_these_in_ωB97M-V_eV": 2.54}, {"dissociative ionisation": "e⁻ + Zr(SiH3)(NMe2)3 → Zr(SiH3)(NMe2)2 + NMe2⁺ (rearranged) + 2 e⁻", "eV": {"ωB97M-V": 9.8, "PBE0-D3(BJ)": 9.77, "r²SCAN-D4": 9.77, "B2GP-PLYP-D3(BJ)": 9.9}, "agreement": "They agree on its sign, and span 0.13 eV (1% of ωB97M-V's).", "of_which_eV": {"zero-point": 0.0, "spin–orbit": 0.0}, "dissociation_energy_of_Zr(SiH3)(NMe2)3⁺_into_these_in_ωB97M-V_eV": 2.51}, {"dissociative attachment": "e⁻ + Zr(SiH3)(NMe2)3 → Zr(SiH3)(NMe2)2⁻ + NMe2", "eV": {"ωB97M-V": 3.47, "PBE0-D3(BJ)": 3.27, "r²SCAN-D4": 3.15, "B2GP-PLYP-D3(BJ)": 3.7}, "agreement": "They agree on its sign, and span 0.55 eV (16% of ωB97M-V's).", "of_which_eV": {"zero-point": -0.22, "spin–orbit": 0.0}, "dissociation_energy_of_Zr(SiH3)(NMe2)3⁻_into_these_in_ωB97M-V_eV": 3.66}, {"dissociative attachment": "e⁻ + Zr(SiH3)(NMe2)3 → Zr(SiH3)(NMe2)2 + NMe2⁻", "eV": {"ωB97M-V": 3.58, "PBE0-D3(BJ)": 3.48, "r²SCAN-D4": 3.38, "B2GP-PLYP-D3(BJ)": 3.7}, "agreement": "They agree on its sign, and span 0.32 eV (9% of ωB97M-V's).", "of_which_eV": {"zero-point": -0.23, "spin–orbit": 0.0}, "dissociation_energy_of_Zr(SiH3)(NMe2)3⁻_into_these_in_ωB97M-V_eV": 3.76}, {"ion pair": "e⁻ + Zr(SiH3)(NMe2)3 → Zr(SiH3)(NMe2)2⁻ + NMe2⁺ (rearranged) + e⁻", "eV": {"ωB97M-V": 9.23, "PBE0-D3(BJ)": 9.16, "r²SCAN-D4": 9.14, "B2GP-PLYP-D3(BJ)": 9.43}, "agreement": "They agree on its sign, and span 0.29 eV (3% of ωB97M-V's).", "of_which_eV": {"zero-point": -0.07, "spin–orbit": 0.0}}]}], "notes": ["In ωB97M-V the lowest dissociative ionisation here is e⁻ + Zr(SiH3)(NMe2)3 → Zr(NMe2)3⁺ + SiH3 + 2 e⁻, at 8.09 eV. It's the lowest in the other methods too.", "In ωB97M-V the lowest dissociative attachment here is e⁻ + Zr(SiH3)(NMe2)3 → Zr(NMe2)3 + SiH3⁻, at 1.48 eV. It's the lowest in the other methods too."]}, "structures": [{"species": "Zr(SiH3)(NMe2)3", "spin": "singlet", "in_ωB97X-D3(BJ)": {"parts": [{"part": "Zr", "count": 1, "Hirshfeld_charge_e": 0.56}, {"part": "SiH3", "count": 1, "distances_Å": {"Zr–Si": 2.742}, "Hirshfeld_charge_e": -0.26}, {"part": "NMe2", "count": 3, "distances_Å": {"Zr–N": 2.021}, "Hirshfeld_charge_e": -0.1}], "angles_degrees": {"N–Zr–N": [114], "N–Zr–Si": [105]}, "zero_point_energy_eV": 7.358, "atoms_Å": "Zr 0.000 0.000 0.000; Si -1.133 1.306 -2.128; H -2.616 1.108 -2.257; H -0.587 0.898 -3.466; H -0.960 2.798 -2.099; C -0.246 -3.193 -0.364; N -0.758 -1.872 -0.083; C -2.189 -1.841 0.172; H -0.723 -3.636 -1.259; H 0.840 -3.151 -0.542; H -0.419 -3.885 0.483; H -2.468 -2.428 1.068; H -2.530 -0.800 0.340; H -2.770 -2.223 -0.688; C -0.009 2.380 1.597; N -0.596 1.050 1.621; C -1.469 0.819 2.749; H 0.618 2.511 0.693; H 0.637 2.569 2.476; H -0.781 3.170 1.557; H -0.930 0.932 3.710; H -2.320 1.528 2.760; H -1.877 -0.203 2.714; C 2.330 -0.687 -1.522; N 1.990 0.089 -0.340; C 3.123 0.748 0.268; H 3.027 -1.517 -1.294; H 1.418 -1.136 -1.966; H 2.784 -0.060 -2.311; H 2.803 1.314 1.157; H 3.891 0.019 0.593; H 3.610 1.455 -0.432"}}, {"species": "Zr(SiH3)(NMe2)3⁺", "spin": "doublet", "⟨S²⟩_in_ωB97M-V": 0.76, "starts_relaxed": {"by the learned potential": 32, "by DFT": 3}, "in_ωB97X-D3(BJ)": {"parts": [{"part": "Zr", "count": 1, "Hirshfeld_charge_e": 0.69, "Hirshfeld_spin": 0.2}, {"part": "SiH3", "count": 1, "distances_Å": {"Zr–Si": 2.698}, "Hirshfeld_charge_e": 0.1, "Hirshfeld_spin": 0.36}, {"part": "NMe2", "count": 3, "distances_Å": {"Zr–N": 2.01}, "Hirshfeld_charge_e": 0.07, "Hirshfeld_spin": 0.15}], "angles_degrees": {"N–Zr–N": [116], "N–Zr–Si": [78, 79]}, "zero_point_energy_eV": 7.432, "atoms_Å": "Zr 0.000 0.000 0.000; Si -1.228 0.717 -2.293; H -2.604 1.155 -1.950; H -1.248 -0.470 -3.184; H -0.445 1.826 -2.893; C -2.961 -1.341 -0.022; N -1.512 -1.321 -0.109; C -0.948 -2.589 -0.565; H -3.301 -2.111 0.692; H -3.345 -0.366 0.305; H -3.406 -1.572 -1.007; H -1.280 -2.844 -1.587; H 0.160 -2.545 -0.579; H -1.224 -3.413 0.114; C -0.180 3.243 -0.020; N -0.519 1.897 0.406; C -1.695 1.848 1.272; H 0.691 3.231 -0.688; H 0.049 3.885 0.848; H -1.024 3.701 -0.567; H -1.542 2.449 2.184; H -2.602 2.210 0.756; H -1.897 0.810 1.605; C 2.385 0.895 -1.184; N 1.484 -0.246 -1.330; C 1.824 -1.100 -2.454; H 2.347 1.565 -2.062; H 2.115 1.500 -0.295; H 3.426 0.564 -1.037; H 1.111 -1.931 -2.540; H 1.797 -0.527 -3.398; H 2.839 -1.517 -2.338"}}, {"species": "Zr(SiH3)(NMe2)3⁻", "spin": "doublet", "⟨S²⟩_in_ωB97M-V": 0.75, "starts_relaxed": {"by the learned potential": 32, "by DFT": 3}, "in_ωB97X-D3(BJ)": {"parts": [{"part": "Zr", "count": 1, "Hirshfeld_charge_e": 0.43, "Hirshfeld_spin": 0.73}, {"part": "SiH3", "count": 1, "distances_Å": {"Zr–Si": 2.738}, "Hirshfeld_charge_e": -0.47, "Hirshfeld_spin": 0.13}, {"part": "NMe2", "count": 1, "distances_Å": {"Zr–N": 2.108}, "Hirshfeld_charge_e": -0.35, "Hirshfeld_spin": 0.08}, {"part": "NMe2", "count": 1, "distances_Å": {"Zr–N": 2.092}, "Hirshfeld_charge_e": -0.29, "Hirshfeld_spin": 0.03}, {"part": "NMe2", "count": 1, "distances_Å": {"Zr–N": 2.106}, "Hirshfeld_charge_e": -0.32, "Hirshfeld_spin": 0.03}], "angles_degrees": {"N–Zr–N": [106, 115], "N–Zr–Si": [101, 113, 114]}, "zero_point_energy_eV": 7.206, "atoms_Å": "Zr 0.000 0.000 0.000; Si -1.516 1.118 -1.986; H -3.013 0.848 -2.060; H -1.073 0.534 -3.321; H -1.522 2.598 -2.337; C -0.259 -2.854 1.051; N -0.813 -1.944 0.079; C -1.766 -2.605 -0.775; H 0.266 -3.721 0.586; H 0.479 -2.336 1.691; H -1.032 -3.282 1.731; H -2.627 -3.028 -0.205; H -2.175 -1.894 -1.510; H -1.318 -3.458 -1.339; C 0.481 1.975 2.211; N -0.326 0.823 1.895; C -1.254 0.477 2.938; H 1.139 2.231 1.357; H 1.145 1.812 3.091; H -0.125 2.882 2.429; H -0.742 0.233 3.897; H -1.973 1.297 3.163; H -1.840 -0.408 2.639; C 2.280 -0.794 -1.850; N 2.020 -0.246 -0.542; C 3.207 -0.116 0.254; H 2.768 -1.795 -1.806; H 1.334 -0.917 -2.410; H 2.933 -0.139 -2.470; H 2.959 0.269 1.259; H 3.738 -1.086 0.397; H 3.952 0.584 -0.191"}}], "run_times": ["ωB97X-D3(BJ) relaxations of a neutral species, with its vibrations, and its single points in four functionals and with spin–orbit coupling, and its ions at that structure, its Hartree–Fock orbitals and its dipole in small fields, in PySCF, 2 runs (28 to 32 atoms): 2,263 to 2,903 s each on 16 vCPUs (AMD EPYC).", "search over the ions' shapes, conformers and spins, with the learned potential OrbMol-v2, 5 runs (4 to 32 atoms): 14 to 262 s each on 4 vCPUs (AMD EPYC).", "ωB97X-D3(BJ) relaxations of a cation, with its vibrations, and its single points in four functionals and with spin–orbit coupling, in PySCF, 2 runs (28 to 32 atoms): 1,220 to 3,539 s each on 16 vCPUs (AMD EPYC).", "ωB97X-D3(BJ) relaxations of an anion, with its vibrations, and its single points in four functionals and with spin–orbit coupling, in PySCF, 2 runs (28 to 32 atoms): 2,482 to 4,108 s each on 16 vCPUs (AMD EPYC).", "ωB97X-D3(BJ) relaxations of a neutral species, with its vibrations, and its single points in four functionals and with spin–orbit coupling, and its ions at that structure, its Hartree–Fock orbitals and its dipole in small fields, in PySCF, 2 runs (4 to 9 atoms): 38 to 333 s each on 4 vCPUs (AMD EPYC, Intel Xeon).", "ωB97X-D3(BJ) relaxations of a cation, with its vibrations, and its single points in four functionals and with spin–orbit coupling, in PySCF, 2 runs (4 to 9 atoms): 35 to 185 s each on 4 vCPUs (AMD EPYC, Intel Xeon).", "ωB97X-D3(BJ) relaxations of an anion, with its vibrations, and its single points in four functionals and with spin–orbit coupling, in PySCF, 2 runs (4 to 9 atoms): 55 to 236 s each on 4 vCPUs (AMD EPYC).", "ωB97X-D3(BJ) relaxations of a neutral species, with its vibrations, and its single points in four functionals and with spin–orbit coupling, and its ions at that structure, its Hartree–Fock orbitals and its dipole in small fields, in PySCF (23 atoms): 3,271 s on 8 vCPUs (Intel Xeon).", "ωB97X-D3(BJ) relaxations of a cation, with its vibrations, and its single points in four functionals and with spin–orbit coupling, in PySCF (23 atoms): 1,651 s on 8 vCPUs (AMD EPYC).", "ωB97X-D3(BJ) relaxations of an anion, with its vibrations, and its single points in four functionals and with spin–orbit coupling, in PySCF (23 atoms): 2,447 s on 8 vCPUs (AMD EPYC)."]}